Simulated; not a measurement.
{"formula": "La3InO6", "space_group": "Cmc2_1", "property": "point defect", "of": {"defect": "interstitial La"}, "method": {"name": "DD-RSH-CAM supercell at one k-point, with the atoms held where r²SCAN left them after a search in PBEsol, and corrected for its size", "program": "VASP 6.6.1, with our DFT code for the band gap and the permittivities, and pydefect 0.10.1 for the correction", "known_error": "This sort of defect wasn't checked systematically, but donors' levels deeper than 0.1 eV were 0.4 eV from measured ones on average, and anion vacancies' 0.2 eV."}, "notes": ["Charges from +3 to +1 were calculated, in a supercell of 60 atoms whose images lie 9.6 Å apart. There, at one mean-value k-point, away from Γ, VASP relaxed nine defect structures with PBEsol, and then, with r²SCAN, the best at each charge that the defect held. A relaxation stops, often at its first step in the second functional, once it is predicted to gain under 4 meV more in the first or 8 meV in the second, and that gain is counted. One that runs out of steps may have up to 50 meV left. The size correction (after Kumagai and Oba) uses a static permittivity of 17.3 to 18.4 by axis.", "VASP then ran DD-RSH-CAM on three of the defect's structures and on the perfect cell, with the atoms held. Those are the states that were stable in r²SCAN or might become so, with any other spin that lay lowest in PBEsol but that neither of the two could hold, and the hybrid hasn't tested any other charge. The valence-band top is the perfect cell's highest level, moved by r²SCAN's step from its k-point to the true top, and the gap of 5.4 eV is DD-RSH-CAM's by our DFT code. DD-RSH-CAM's share of exact exchange falls from 100% at short range to 24% at long range, which is the inverse of the crystal's electronic permittivity, and is half way between at 0.3 Å.", "Where La has a partly filled d or f shell, its levels are less sure, since its structures and spins come from semilocal functionals, and a hybrid too can misplace such a shell.", "Only its likeliest places were calculated, so a lower one may have been missed. Only the nearest neighbours are listed, so longer bonds may be left out.", "In our tests on nine oxides of Zn, Cd or main-group metals, DD-RSH-CAM's gap was always wider than the measured one, by 0.7 eV on average. So this gap may be too wide, and levels may lie nearer one edge or both than is given.", "The remaining notes are on the crystal's structure and ground state.", "The gap in r²SCAN is typically 20 to 30% too narrow, by our tests."], "caution": "Some of these results are doubtful; see the notes after them.", "structure": {"cell": {"a": 9.466, "b": 11.902, "c": 5.842}, "sites": [["La", "4a", 0, 0.1034, 0], ["La", "8b", 0.1958, 0.3934, 0.0432], ["In", "4a", 0, 0.314, 0.5678], ["O", "4a", 0, 0.2823, 0.2256], ["O", "4a", 0, 0.4681, 0.734], ["O", "8b", 0.1594, 0.0135, 0.2732], ["O", "8b", 0.1595, 0.2365, 0.7569]], "relaxed_in": "r²SCAN", "starting_structure": "a calculated one from the Alexandria database"}, "values": {"host_band_gap_eV": 5.44, "stable_charges": null, "transition_levels": [{"charges": "+3/+1", "above_valence_band_eV": 3.91, "below_conduction_band_eV": 1.53}, {"charges": "+1/0", "above_valence_band_eV": null, "below_conduction_band_eV": null}]}, "ground_state": {"method": "r²SCAN", "program": "our DFT code", "energy_above_hull_meV_per_atom": 29, "magnetic_order": "none"}, "notes_on_the_results": {"notes": ["The study in r²SCAN has these doubts. No charge more negative than +1 was calculated. The defect may rearrange again to take more carriers, so which of those are stable isn't known. The hybrid ran only on its structures, so a level beside a charge of 0 isn't settled here either.", "As the Fermi level rises through the gap, the defect's charge seems to go from +3 to +1, then 0. (+3/+1) lies 3.91 eV above the valence-band top and 1.53 eV below the conduction-band bottom. It takes more than one electron at once (negative U), and there the charge +2 lies 0.27 eV higher. (+1/0) isn't settled: at a charge of 0, its electron might trap itself in so polar a crystal, and no distortion that would trap it was calculated. It isn't known whether the defect can turn negative.", "Counting from the valence-band top, the study from r²SCAN's energies, in HSE06's gap of 4.3 eV, has (+3/+1) at 2.92 eV; (+1/0) not settled. That puts (+3/+1) 1.36 eV below HSE06's conduction-band bottom. Not all of that study's levels are settled.", "At a charge of +3, it has 5 O at 2.20 to 2.60 Å, and one In atom has moved 1.8 Å away from it. At a charge of +1, it has 4 O at 2.22 to 2.70 Å, and one In atom has moved 1.9 Å away from it."]}, "run_times": {"this_property": ["Our DFT code, r²SCAN DFPT permittivity and Born charges with their ground state (20 atoms, 32 k-points, further k-points of its own for the field's response): 21 s on 16 vCPUs (AMD EPYC).", "Our DFT code, RPA@r²SCAN dielectric matrix at one q-point with its ground state (20 atoms, 2 k-points, 1,373 empty bands, 150 eV screening cutoff): 35 s on 16 vCPUs (AMD EPYC).", "Our DFT code, DD-RSH-CAM single point (20 atoms, 16 k-points): 57 s on 16 vCPUs (Intel Xeon 6975P-C).", "Our DFT code, DD-RSH-CAM's screened stand-in single point with band energies (20 atoms, 16 k-points, bands at 2 k-points): 1.8 min on 16 vCPUs (Intel Xeon).", "Our DFT code, r²SCAN single point (20 atoms, 32 k-points): 20 s on 4 vCPUs (Intel Xeon Platinum 8488C).", "Our DFT code, HSE06 single point with band energies (20 atoms, 16 k-points, bands at 2 k-points): 47 s on 16 vCPUs (AMD EPYC 9R45).", "Our DFT code, r²SCAN single point with band energies (20 atoms, 54 k-points, bands at 4 k-points): 64 s on 4 vCPUs (AMD EPYC 7R43).", "Our DFT code, r²SCAN DFPT Γ-point phonons, permittivity and Born charges with their ground state (20 atoms, 32 k-points, further k-points of its own for the field's response): 1.7 min on 16 vCPUs (AMD EPYC).", "pydefect, finite-size charge corrections, 15 runs: 2 to 5 s each on 4 vCPUs, summing to 49 s.", "Its runs, timed or not, include those on the perfect crystal, and the semilocal search for the defect's structures."]}}